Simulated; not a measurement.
{"formula": "Ag2ZnSiO4", "space_group": "I-4", "property": "Seebeck coefficient against doping and temperature", "of": {"carriers": "electrons"}, "method": {"name": "Boltzmann equation at a constant relaxation time, on HSE06's bands with spin–orbit coupling, as our own script fitted them to its levels and r²SCAN's", "program": "The DFT code and BoltzTraP2 26.3.1", "known_error": "In our tests on 16 doped crystals with gaps under 1 eV in r²SCAN, it missed 66 measured coefficients by 20 μV/K in the median, and nine in ten by under 70."}, "notes": ["BoltzTraP2 interpolated the bands from 258 k-points that symmetry leaves distinct, and misses further points near the edges by about 1 meV.", "Each mass is that of one parabolic band with as many electrons and the same conductivity or Seebeck coefficient.", "The values without an axis are for grains of all orientations side by side.", "While one sign of carrier conducts, the coefficient depends on how the relaxation time changes with energy, and not on its length. The second set of values has scattering in proportion to the density of states, which in doped crystals missed measurements by more, nearly always falling short, and sometimes had the wrong sign.", "The highest power factor is sought among the dopings of 10¹⁷ to 10²¹ per cm³ that give the coefficient the carriers' own sign, and leave the Fermi level within 0.5 eV of the gap.", "Doping only moves the Fermi level in the static crystal's bands, which is crude at 10²¹ per cm³. Phonon drag and polarons are left out, and whether the crystal can be so doped or so heated isn't calculated.", "The remaining notes are on the crystal's structure and ground state.", "r²SCAN puts Cu's and Ag's filled d levels too high, so such a compound's gap is typically 0.8 to 1.5 eV too narrow, and can close."], "caution": "Some of these results are doubtful; see the notes after them.", "values": {"net_doping_per_cm3": [1e+18, 1e+19, 1e+20, 1e+21], "seebeck_coefficient_microvolt_per_K": {"300 K": [-362, -176, -51, null], "600 K": [-452, -258, -96, null], "900 K": [-506, -310, -134, null]}, "seebeck_coefficient_with_scattering_by_density_of_states_microvolt_per_K": {"300 K": [-313, -136, -30, null], "600 K": [-403, -212, -63, null], "900 K": [-455, -261, -93, null]}, "seebeck_coefficient_by_axis_microvolt_per_K": {"a": {"300 K": [-362, -176, -51, null], "600 K": [-452, -258, -96, null], "900 K": [-506, -310, -134, null]}, "c": {"300 K": [-362, -176, -51, null], "600 K": [-452, -258, -96, null], "900 K": [-506, -310, -134, null]}}, "conductivity_over_relaxation_time_1e18_per_ohm_m_s": {"300 K": [0.077, 0.77, 7.2, null], "600 K": [0.075, 0.75, 7.1, null], "900 K": [0.073, 0.73, 7.0, null]}, "conductivity_over_relaxation_time_by_axis_1e18_per_ohm_m_s": {"a": {"300 K": [0.08, 0.79, 7.4, null], "600 K": [0.077, 0.77, 7.3, null], "900 K": [0.075, 0.75, 7.2, null]}, "c": {"300 K": [0.072, 0.72, 6.7, null], "600 K": [0.07, 0.7, 6.6, null], "900 K": [0.068, 0.68, 6.5, null]}}, "fermi_level_above_the_conduction_band_bottom_eV": {"300 K": [-0.04, 0.03, 0.21, null], "600 K": [-0.14, -0.01, 0.2, null], "900 K": [-0.26, -0.07, 0.18, null]}, "conductivity_mass_in_electron_masses": {"300 K": [0.37, 0.37, 0.39, null], "600 K": [0.38, 0.38, 0.4, null], "900 K": [0.39, 0.39, 0.4, null]}, "seebeck_mass_in_electron_masses": {"300 K": [0.36, 0.36, 0.37, null], "600 K": [0.36, 0.36, 0.37, null], "900 K": [0.37, 0.37, 0.37, null]}, "highest_power_factor_over_relaxation_time_1e10_W_per_m_K2_s": {"300 K": 2.5, "600 K": 6.9, "900 K": 12}, "doping_at_that_power_factor_per_cm3": {"300 K": 2e+19, "600 K": 5e+19, "900 K": 1e+20}, "seebeck_coefficient_at_that_power_factor_microvolt_per_K": {"300 K": -136, "600 K": -135, "900 K": -134}, "gap_of_these_bands_eV": 2.06}, "structure": {"cell": {"a": 4.996, "c": 8.272}, "sites": [["Ag", "2a", 0, 0, 0], ["Ag", "2c", 0, 0.5, 0.25], ["Zn", "2b", 0, 0, 0.5], ["Si", "2d", 0, 0.5, 0.75], ["O", "8g", 0.1519, 0.2773, 0.6376]], "relaxed_in": "r²SCAN", "starting_structure": "a calculated one from the Alexandria database"}, "ground_state": {"method": "r²SCAN", "program": "dft", "energy_above_hull_meV_per_atom": 14, "magnetic_order": "none"}, "notes_on_the_results": {"notes": ["The bands are r²SCAN's, corrected by a fit to HSE06's own levels at 46 k-points. Near the edges the fit misses a point that is left out of it by about 2 meV, on average.", "The bands have a gap of 2.06 eV, against a gap of 0.85 eV in r²SCAN with spin–orbit coupling.", "Within 0.3 eV of their bottom, the conduction bands have minima at Γ (one valley).", "A null Seebeck coefficient at one doping is where the Fermi level would lie over 0.5 eV beyond the gap, which wasn't calculated."]}, "run_times": {"this_property": ["r²SCAN+SOC single point with band energies, 5 runs (8 atoms, 6×6×6 k-mesh): from 8 s (bands at 27 k-points) to 24 s (bands at 180 k-points) on 16 vCPUs (AMD EPYC), summing to 64 s.", "Gaussian-process model of a hybrid's correction to the bands, 3 runs: 2 to 3 s each on 4 vCPUs (AMD EPYC), summing to 7 s.", "HSE06+SOC single point with band energies, 2 runs (8 atoms, 4×4×4 k-mesh, light settings): 38 s (bands at 14 k-points) and 50 s (bands at 18 k-points) on 16 vCPUs (AMD EPYC).", "BoltzTraP2, band interpolation and Boltzmann transport (8 atoms, 12 bands, 258 irreducible k-points): 9 s on 4 vCPUs (AMD EPYC).", "BoltzTraP2, band interpolation and search for valleys (8 atoms, 12 bands, 258 irreducible k-points): 5 s on 4 vCPUs (AMD EPYC).", "Together these used 42 vCPU-minutes."]}}